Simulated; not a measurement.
{"formula": "LiTi2N3", "space_group": "Immm", "property": "effective masses", "method": {"name": "r²SCAN without spin–orbit coupling or phonons, as the bare bands' conductivity masses, averaged over each edge's carriers at 300 K", "program": "The DFT code and BoltzTraP2 26.3.1"}, "notes": ["A carrier's mass is the harmonic mean over directions.", "The distance to the next band is the least at one k-point, among the states within 0.1 eV of the edge.", "Coordinates of k are in the reciprocal axes of the conventional cell."], "caution": "Some of these results are doubtful; see the notes after them.", "structure": {"cell": {"a": 2.976, "b": 4.119, "c": 9.091}, "sites": [["Li", "2a", 0, 0, 0], ["Ti", "4i", 0, 0, 0.3372], ["N", "2d", 0.5, 0, 0.5], ["N", "4j", 0.5, 0, 0.1857]], "relaxed_in": "r²SCAN", "starting_structure": "a calculated one from the Open Quantum Materials Database"}, "values": {"electron_mass_mₑ": 0.45, "electron_masses_by_direction_mₑ": {"along a": 0.24, "along c": 0.52, "along b": 1.6}, "electron_density_of_states_mass_mₑ": 0.56, "effective_density_of_conduction_states_at_300_K_per_cm3": 1.1e+19, "conduction_bottom_at": "zone-boundary point k = (0, 0, 1)", "distance_to_the_next_conduction_band_eV": 0.87, "hole_mass_mₑ": 0.31, "hole_masses_by_direction_mₑ": {"along a": 0.17, "along b": 0.37, "along c": 0.87}, "hole_density_of_states_mass_mₑ": 0.4, "effective_density_of_valence_states_at_300_K_per_cm3": 6.4e+18, "valence_top_at": "Γ", "distance_to_the_next_valence_band_eV": 0.02}, "ground_state": {"method": "r²SCAN", "program": "dft", "energy_above_hull_meV_per_atom": 0, "magnetic_order": "none"}, "notes_on_the_results": {"notes": ["The gap of these bands, 0.45 eV, is well under HSE06's with spin–orbit coupling, 1.00, so a light band's mass is probably too light.", "The remaining notes are on the crystal's structure and ground state.", "In r²SCAN, a gap as narrow as this crystal's is often half the real one, or less."], "on_the_method": {"known_error": "These bands' gap is far from HSE06's, which our tests don't cover, and a light band's mass can then be off by a factor of two or more."}}, "run_times": {"this_property": ["r²SCAN single point with band energies, 5 runs (6 atoms, 432 k-points): from 8 s (bands at 320 k-points) to 27 s (bands at 293 k-points) on 4 vCPUs (Intel Xeon), summing to 71 s.", "BoltzTraP2, band interpolation and Boltzmann transport (6 atoms, 4 bands, 664 irreducible k-points): 11 s on 4 vCPUs (Intel Xeon).", "Together these used 5.5 vCPU-minutes."]}}